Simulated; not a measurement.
{"formula": "SrIrIn3", "space_group": "P2_1/m", "property": "plasma frequency and Fermi velocity", "method": {"name": "r²SCAN", "program": "The DFT code and BoltzTraP2 26.3.1", "known_error": "In our tests on 28 metals, its plasma frequencies missed the measured ones by 13% in the median and were mostly too high, most of all in the magnets Fe and FeSn, at 1.7 and 2.6 times the measured."}, "notes": ["BoltzTraP2 interpolated the bands from 1664 irreducible k-points. The sums over the Fermi surface are at 300 K, without spin–orbit coupling. The plasma frequency is Drude's, unscreened. All electrons are taken to have one mean free path λ, which isn't calculated. Correlations that make electrons heavier are left out."], "structure": {"cell": {"a": 7.495, "b": 4.492, "c": 7.68, "beta": 105.74}, "sites": [["Sr", "2e", 0.206, 0.25, 0.179], ["Ir", "2e", 0.454, 0.25, 0.736], ["In", "2e", 0.0828, 0.25, 0.6544], ["In", "2e", 0.6475, 0.25, 0.4831], ["In", "2e", 0.6531, 0.25, 0.0895]], "relaxed_in": "r²SCAN", "starting_structure": "a calculated one from the Alexandria database"}, "values": {"plasma_frequency_eV": 3.87, "rms_fermi_velocity_1e5_m_per_s": 5.67, "resistivity_times_mean_free_path_1e-16_ohm_m2": 19.8, "lowest_plasma_frequency_eV": 2.92, "highest_plasma_frequency_eV": 4.67, "resistivity_times_mean_free_path_along_best_axis_1e-16_ohm_m2": 14.2, "resistivity_times_mean_free_path_along_worst_axis_1e-16_ohm_m2": 31.3}, "ground_state": {"method": "r²SCAN", "program": "dft", "energy_above_hull_meV_per_atom": 49, "magnetic_order": "none"}, "notes_on_the_results": {"notes": ["The plasma frequency is 4.67 eV along b, 3.80 at 2° from the normal to the bc plane and 2.92 at 2° from c, with a root mean square of 3.87. On their own k-mesh, these sums have 0.44 states per eV and atom at the Fermi level.", "The resistivity times λ is 14.2 × 10⁻¹⁶ Ω m² along b, 20.2 at 4° from the normal to the bc plane and 31.3 at 4° from c, with a harmonic mean of 19.8.", "The remaining notes are on the crystal's structure and ground state.", "Another structure of this formula, one from Alexandria in space group Pnma, lies 30 meV per atom below the crystal."]}, "run_times": {"this_property": ["r²SCAN single point with band energies, 7 runs (10 atoms, 180 k-points): from 9 s (bands at 237 k-points) to 76 s (bands at 1,664 k-points) on 16 vCPUs, summing to 3.8 min.", "BoltzTraP2, band interpolation and Boltzmann transport, 4 runs (10 atoms, 8 bands): from 4 s (88 irreducible k-points) to 16 s (1,664 irreducible k-points) on 4 vCPUs, summing to 30 s.", "Together these used 62 vCPU-minutes."]}}